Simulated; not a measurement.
{"formula": "TlUTiTe5", "space_group": "Pmma", "property": "electric field gradients and quadrupole couplings", "method": {"name": "r²SCAN+rVV10", "program": "dft", "known_error": "In our tests on 74 crystals, none a known magnet or with a U, 83 quadrupole couplings lay typically 10% from the measured ones, but small ones can be far off, and in four salts with nearly degenerate d orbitals Fe's Mössbauer splittings were mostly 1.6 to 3 times too large."}, "notes": ["The gradients are for atoms at rest. Vzz is the tensor's principal value of largest size. A coupling is the size of eQVzz/h, for the isotope's tabulated quadrupole moment Q (Stone, IAEA, INDC(NDS)-0833, 2021). A site's number counts its element's sites in the structure's order.", "Spin–orbit coupling is left out, which can move the gradients at and beside Tl, U and Te. In our tests it moved some heavy elements' by next to nothing, and Bi's in Bi₂Se₃ by over half.", "We haven't compared a gradient at Tl with measurement, so the known error doesn't cover it.", "The gradients are those of the magnetic state, whose order, uneven filling of the orbitals or slight distortion can give a site a gradient or an asymmetry that the structure's symmetry forbids. Where it makes a site's atoms differ, the largest is given. An NQR line leaves out the hyperfine field of that order, which would split it.", "The remaining notes are on the crystal's structure and ground state.", "A partly filled 5f shell has several states in r²SCAN, and a calculation can end in one that is up to 0.1 eV per atom above the lowest, with another gap and another ranking of the magnetic orders. In our tests, r²SCAN's volumes for metals with moments on uranium ran from 4% too small to 7% too large.", "DFT can miss strong correlation in the 5f bands of uranium, so the real states at the Fermi level may be quite different.", "r²SCAN+rVV10 can give a metal moments that are too large, or that the real one lacks, and can choose the wrong order."], "caution": "Some of these results are doubtful; see the notes after them.", "structure": {"cell": {"a": 6.106, "b": 8.083, "c": 10.27}, "sites": [["Tl", "2e", 0.25, 0, 0.2468], ["U", "2f", 0.25, 0.5, 0.6742], ["Ti", "2b", 0, 0.5, 0], ["Te", "2f", 0.25, 0.5, 0.2256], ["Te", "4h", 0, 0.2382, 0.5], ["Te", "4k", 0.25, 0.2445, 0.8948]], "relaxed_in": "r²SCAN+rVV10", "starting_structure": "a calculated one, made by putting other elements into a structure from the Materials Project or the Crystallography Open Database and relaxing it with the learned potential PET-OMat"}, "values": {"sites": {"Tl": {"Vzz_1e21_V_per_m2": -5.21, "asymmetry": 0.64}, "U": {"Vzz_1e21_V_per_m2": null}, "Ti": {"Vzz_1e21_V_per_m2": -3.02, "asymmetry": 0.11, "Vzz_axis": "at 71° to its shortest bond (to Te)", "isotope": "49Ti", "quadrupole_coupling_size_MHz": 18.0, "highest_NQR_line_MHz": 3.85}, "Te1": {"Vzz_1e21_V_per_m2": -16.0, "asymmetry": 0.42}, "Te2": {"Vzz_1e21_V_per_m2": 51.8, "asymmetry": 0.18}, "Te3": {"Vzz_1e21_V_per_m2": -12.4, "asymmetry": 0.46}}}, "ground_state": {"method": "r²SCAN+rVV10", "program": "dft", "energy_above_hull_meV_per_atom": 34, "magnetic_order": "antiferromagnetic", "kind_of_order_is_decided_in_this_method": false}, "notes_on_the_results": {"notes": ["In 10²¹ V/m², Vzz comes out as −12.8 (asymmetry 0.88) at U. That isn't given as a value, since the f shell may be partly filled, and this calculation can't be relied on for which of its orbitals are filled.", "Among the atoms of Ti, Vzz lies along 2 different directions.", "At Tl, Te1, Te2 and Te3, a coarser mesh of k-points may change the gradient by up to a quarter, or by 0.04 × 10²¹ V/m² where it is small.", "Where the asymmetry is near 1, Vzz's sign and axis say little.", "The remaining notes are on the crystal's structure and ground state.", "The ground state's moments on uranium are the spins alone, without the orbital moments that spin–orbit coupling brings. The real moments on uranium, and their order, may be quite different, and in many such metals they vanish.", "The magnetic order is undecided, since the lowest states are too close to rank with confidence."]}, "run_times": {"this_property": ["r²SCAN+rVV10 single point with electric field gradients, 2 runs (32 atoms, spin-polarised): 4.2 min (60 k-points) and 8.0 min (120 k-points) on 16 vCPUs (Intel Xeon)."]}}